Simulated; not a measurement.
{"formula": "RbCeAgS3", "space_group": "Cmcm", "property": "orbital make-up of the electronic states", "method": {"name": "r²SCAN+rVV10, with Löwdin's projections of the states", "program": "our DFT code", "known_error": "In our tests on 61 crystals, our DFT code and VASP agreed within 0.05 eV on a centre and 1 point on a share nine times in ten, but another choice of orbitals often changes a share by 10 to 60% of itself, and typically moves a centre by 0.1 eV, or by 0.3 for an early metal's d and 0.7 for a metal's p."}, "notes": ["Our DFT code projects the states on free atoms' orbitals, made orthogonal by Löwdin's method, and our own script averages over energy, so counts and shares are approximate.", "A shell's centre is the mean energy of the middle 80% of its filled states, over all its element's atoms, and its marks are the means around their 10% and 90% points. Its count includes its share of the bonds, so a formally empty shell has one too.", "Energies are from the valence-band top, and states are counted down to −12 eV, or −17 for Rb 4p, Ce 5d and S 3p. A shell may have gaps between its marks, so its centre is a mean and needn't be a level. Weight in a distant band can pull a mark far out, and the centre too.", "The shares of the highest filled and the lowest empty state are means over any states that are degenerate with them. Those within 0.3 eV can differ, since a flatter band nearby can outweigh that state.", "The rest of the states lies in shells that aren't named, such as most elements' outer s, or in no orbital, as between the atoms. Most metals' empty p shells aren't projected on, so their neighbours' counts and shares take in part of that weight.", "The d shell of Ce is wide enough to take in part of the neighbours' states, so its weight in the filled states can be too high.", "These states are calculated without spin–orbit coupling, which would split Ce 4f and Rb 4p.", "The remaining notes are on the crystal's structure and ground state.", "r²SCAN leaves the 4f electron of trivalent Ce at the Fermi level, which can make an insulator a metal. A partly filled 4f shell has several states in r²SCAN, and a calculation can end in one that is up to 0.1 eV per atom above the lowest.", "r²SCAN+rVV10 puts Cu's and Ag's filled d levels too high, so such a compound's gap is typically 0.6 to 1.1 eV too narrow, and can close."], "caution": "The crystal's structure or ground state is in some doubt; see the notes after the results.", "structure": {"cell": {"a": 4.137, "b": 14.254, "c": 10.54}, "sites": [["Rb", "4c", 0, 0.2585, 0.25], ["Ag", "4c", 0, 0.5432, 0.25], ["Ce", "4a", 0, 0, 0], ["S", "4c", 0, 0.9394, 0.25], ["S", "8f", 0, 0.376, 0.5421]], "relaxed_in": "r²SCAN+rVV10", "starting_structure": "a calculated one, made by putting other elements into a structure from the Materials Project or the Crystallography Open Database and relaxing it with the learned potential PET-OMat"}, "values": {"filled_shells": {"Rb 4p": {"electrons_per_atom": 6.0, "centre_eV": -10.11, "lower_mark_eV": -10.3, "upper_mark_eV": -10.0}, "Ag 4d": {"electrons_per_atom": 9.8, "centre_eV": -3.54, "lower_mark_eV": -4.3, "upper_mark_eV": -1.1}, "Ce 5d": {"electrons_per_atom": 2.2, "centre_eV": null, "lower_mark_eV": null, "upper_mark_eV": -1.0}, "Ce 4f": {"electrons_per_atom": 1.0, "centre_eV": -0.72, "lower_mark_eV": -2.0, "upper_mark_eV": -0.2}, "S 3p": {"electrons_per_atom": 4.7, "centre_eV": -1.81, "lower_mark_eV": -4.0, "upper_mark_eV": -0.4}}, "shares_within_0.3_eV_of_the_valence_band_top_percent": {"S 3p": 64, "Ag 4d": 19, "Ce 4f": 13, "Ce 5d": 2, "the rest": 3}, "shares_within_0.3_eV_of_the_conduction_band_bottom_percent": {"Ce 4f": 97, "S 3p": 2, "Ce 5d": 1, "the rest": 1}, "shares_of_the_highest_filled_state_percent": {"S 3p": 70, "Ag 4d": 18, "Ce 4f": 6, "Ce 5d": 3, "the rest": 3}, "shares_of_the_lowest_empty_state_percent": {"Ce 4f": 99, "Ag 4d": 1, "the rest": 1}}, "ground_state": {"method": "r²SCAN+rVV10", "program": "our DFT code", "energy_above_hull_meV_per_atom": 0, "magnetic_order": "none"}, "notes_on_the_results": {"notes": ["Part of Ce 5d lies far down, among the s bands, which pull its lower mark down to −11.7 eV, and can pull its centre too, which comes out at −3.37 eV, so neither is given as a value.", "The highest energy at which Rb 4p holds most of the states is −9.90 eV, and the next band begins 5.50 eV above that.", "The remaining notes are on the crystal's structure and ground state.", "Its Ce comes out tetravalent, with no moment, which is doubtful in a compound without N, O, F or Cl: in our tests Ce was trivalent in all 30 such compounds that had a gap and a measured structure, though most of their formulas ask for that. So the real crystal, if it exists, may have moments on Ce, and then a narrower gap or none, whatever the method's usual error."]}, "run_times": {"this_property": ["Our DFT code, r²SCAN+rVV10 single point with density of states (12 atoms, 147 k-points, 1,176-point k-mesh for the density of states): 81 s on 16 vCPUs (Intel Xeon)."]}}